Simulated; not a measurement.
{"formula": "Sr2CaS3", "space_group": "Immm", "property": "band gap under pressure", "method": {"name": "r²SCAN+rVV10, from cells of slightly less and more volume with the shape and atoms relaxed, at 0 K", "program": "dft", "known_error": "In our tests of r²SCAN on nine mostly stiff crystals without moments, the gap's dE/d ln V was on average 1.0 eV from the measured one and its dE/dP 7 meV per GPa, though a soft crystal's error per GPa can be many times that."}, "notes": ["The remaining notes are on the crystal's structure and ground state.", "The gap in r²SCAN+rVV10 is typically 20 to 30% too narrow, by our tests."], "caution": "The crystal's structure or ground state is in some doubt; see the notes after the results.", "values": {"gap_slope_with_pressure_meV_per_GPa": -37.7, "gap_slope_with_log_volume_eV": 2.14, "least_direct_gap_slope_with_log_volume_eV": 1.65, "hydrostatic_bulk_modulus_GPa": 56.8}, "structure": {"cell": {"a": 4.169, "b": 5.921, "c": 12.529}, "sites": [["Sr", "4i", 0, 0, 0.3328], ["Ca", "2a", 0, 0, 0], ["S", "2d", 0.5, 0, 0.5], ["S", "4j", 0.5, 0, 0.1589]], "relaxed_in": "r²SCAN+rVV10", "starting_structure": "a calculated one from the Alexandria database"}, "ground_state": {"method": "r²SCAN+rVV10", "program": "dft", "energy_above_hull_meV_per_atom": 17, "band_gap_eV": 2.8, "magnetic_order": "none"}, "notes_on_the_results": {"notes": ["With 2% less and more volume (steps of 0.02 in ln V), and the shape and atoms relaxed, the pressure changes by +1.18 and −1.09 GPa, which is a bulk modulus of 56.8 GPa. Each 1% of volume changes a by 0.33%, b by 0.34% and c by 0.33%.", "The r²SCAN+rVV10 gap changes by −44 meV when squeezed and by +42 meV when stretched, so dE/d ln V is 2.14 eV and dE/dP is −37.7 meV per GPa.", "The least direct gap changes by −34 meV when squeezed and by +32 meV when stretched, so its dE/d ln V is 1.65 eV and its dE/dP is −29.0 meV per GPa.", "The remaining notes are on the crystal's structure and ground state.", "Another structure of this formula, one from OQMD in space group P-3m1, lies 5 meV per atom below the crystal."]}, "run_times": {"this_property": ["r²SCAN+rVV10 relaxation in a fixed cell, 6 runs (6 atoms, 243 k-points): from 4 s (1 step) to 7 s (3 steps) on 16 vCPUs, summing to 36 s.", "r²SCAN+rVV10 single point with band energies, 3 runs (6 atoms, 64 k-points, bands at 60 k-points): 9 to 10 s each on 4 vCPUs (Intel Xeon), summing to 29 s.", "Together these used 12 vCPU-minutes."]}}